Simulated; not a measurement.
{"formula": "NiPdAs", "space_group": "P-62m", "property": "plasma frequency and Fermi velocity", "method": {"name": "r²SCAN", "program": "The DFT code and BoltzTraP2 26.3.1", "known_error": "In our tests on 28 metals, its plasma frequencies missed the measured ones by 13% in the median and were mostly too high, most of all in the magnets Fe and FeSn, at 1.7 and 2.6 times the measured."}, "notes": ["BoltzTraP2 interpolated the bands from 351 irreducible k-points. The sums over the Fermi surface are at 300 K, without spin–orbit coupling. The plasma frequency is Drude's, unscreened. All electrons are taken to have one mean free path λ, which isn't calculated. Correlations that make electrons heavier are left out.", "The remaining notes are on the crystal's structure and ground state.", "A real form can lie above another if it is made at high pressure or temperature. DFT can also misrank two forms, as r²SCAN puts rutile above anatase, and hcp Co above bcc."], "caution": "The crystal's structure or ground state is in some doubt; see the notes after the results.", "structure": {"cell": {"a": 6.176, "c": 3.753}, "sites": [["Ni", "3f", 0.2492, 0, 0], ["Pd", "3g", 0.5884, 0, 0.5], ["As", "1b", 0, 0, 0.5], ["As", "2c", "1/3", "2/3", 0]], "relaxed_in": "r²SCAN", "starting_structure": "a calculated one from the Materials Project"}, "values": {"plasma_frequency_eV": 3.99, "rms_fermi_velocity_1e5_m_per_s": 3.69, "resistivity_times_mean_free_path_1e-16_ohm_m2": 12.8, "lowest_plasma_frequency_eV": 3.94, "highest_plasma_frequency_eV": 4.11, "resistivity_times_mean_free_path_along_best_axis_1e-16_ohm_m2": 12.0, "resistivity_times_mean_free_path_along_worst_axis_1e-16_ohm_m2": 13.3}, "ground_state": {"method": "r²SCAN", "program": "dft", "energy_above_hull_meV_per_atom": 27, "magnetic_order": "none"}, "notes_on_the_results": {"notes": ["The plasma frequency is 3.94 eV in the ab plane and 4.11 along c, with a root mean square of 3.99.", "The resistivity times λ is 13.3 × 10⁻¹⁶ Ω m² in the ab plane and 12.0 along c, with a harmonic mean of 12.8.", "The remaining notes are on the crystal's structure and ground state.", "The crystal lies 27 meV per atom above another structure of this formula, one built by analogy with a form of NiPdTe, in space group Pnma."]}, "run_times": {"this_property": ["r²SCAN single point with band energies, 2 runs (9 atoms, 539 k-points): 27 s (bands at 70 k-points) and 32 s (bands at 160 k-points) on 4 vCPUs (AMD EPYC).", "r²SCAN single point with band energies, 3 runs (9 atoms, 539 k-points): from 21 s (bands at 351 k-points) to 26 s (bands at 320 k-points) on 16 vCPUs, summing to 73 s.", "BoltzTraP2, band interpolation and Boltzmann transport, 3 runs (9 atoms, 4 bands): from 6 s (70 irreducible k-points) to 7 s (351 irreducible k-points) on 4 vCPUs (AMD EPYC), summing to 20 s.", "Together these used 25 vCPU-minutes."]}}